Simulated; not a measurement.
{"formula": "KAg2MnBr6", "space_group": "P1", "property": "altermagnetism and spin splitting", "method": {"name": "r²SCAN+U+rVV10 (U = 1.7 eV on Mn)", "program": "dft", "known_error": "Its classing of a given order agreed with a second analysis for all 137 antiferromagnets in our tests, so it is as sure as the calculated order and structure."}, "notes": ["The remaining notes are on the crystal's structure and ground state.", "In our tests on five chlorides and bromides, the gap in r²SCAN with a U was up to 1.5 eV too narrow.", "r²SCAN+U+rVV10 can choose the wrong magnetic order, or give one to a crystal that really has none."], "caution": "The crystal's structure or ground state is in some doubt; see the notes after the results.", "structure": {"cell": {"a": 6.742, "b": 6.757, "c": 7.882, "alpha": 83.61, "beta": 74.49, "gamma": 63.5}, "sites": [["K", "1a", 0, 0, 0], ["Ag", "1a", 0.142, 0.0445, 0.4964], ["Ag", "1a", 0.8046, 0.6947, 0.5025], ["Mn", "1a", 0.4777, 0.3615, 0.5002], ["Br", "1a", 0.1063, 0.3496, 0.7145], ["Br", "1a", 0.2039, 0.6931, 0.3112], ["Br", "1a", 0.4374, 0.6631, 0.7128], ["Br", "1a", 0.5197, 0.0647, 0.2843], ["Br", "1a", 0.7426, 0.0351, 0.6939], ["Br", "1a", 0.8409, 0.3926, 0.2865]], "relaxed_in": "r²SCAN+U+rVV10 (U = 1.7 eV on Mn)", "starting_structure": "a calculated one from the Alexandria database"}, "values": {"is_altermagnet": false, "largest_spin_moment_within_a_sphere_μB": 4.53}, "ground_state": {"method": "r²SCAN+U+rVV10", "program": "dft", "energy_above_hull_meV_per_atom": 51, "magnetic_order": "antiferromagnetic"}, "notes_on_the_results": {"notes": ["In the calculated order, spins are parallel out to 6.74 Å, and opposed in all of the Mn–Mn pairs at 6.76 Å and in all at 7.10 Å. The real crystal's pattern can be another.", "It isn't an altermagnet, since a translation takes one spin's atoms to the other's, which makes the two spins' bands the same at every k-point. None of the orders that were searched is one.", "The remaining notes are on the crystal's structure and ground state.", "The crystal's relaxation moved far from the starting structure."]}}